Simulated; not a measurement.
{"formula": "Mn2As", "space_group": "Pnma", "property": "orbital make-up of the electronic states", "method": {"name": "r²SCAN, with Löwdin's projections of the states", "program": "our DFT code", "known_error": "In our tests on 61 crystals, our DFT code and VASP agreed within 0.05 eV on a centre and 1 point on a share nine times in ten, but another choice of orbitals often changes a share by 10 to 60% of itself, and typically moves a centre by 0.1 eV, or by 0.3 for an early metal's d and 0.7 for a metal's p."}, "notes": ["Our DFT code projects the states on free atoms' orbitals, made orthogonal by Löwdin's method, and our own script averages over energy, so counts and shares are approximate.", "A shell's centre is the mean energy of the middle 80% of its filled states, over all its element's atoms, and its marks are the means around their 10% and 90% points. Its count includes its share of the bonds, so a formally empty shell has one too.", "Energies are from the Fermi level, and states are counted down to −12 eV, or −17 for As 4s and As 4p. A shell may have gaps between its marks, so its centre is a mean and needn't be a level. Weight in a distant band can pull a mark far out, and the centre too.", "Densities of states are of both spins, and are converged to about 5%, except beside narrow peaks and in dips. Those at the Fermi level are averaged over about 0.1 eV, so beside a steep edge they take in its tail.", "The rest of the states lies in shells that aren't named, such as most elements' outer s, or in no orbital, as between the atoms. Most metals' empty p shells aren't projected on, so their neighbours' counts and shares take in part of that weight.", "The remaining notes are on the crystal's structure and ground state.", "r²SCAN can give a metal moments that are too large, or that the real one lacks, and can choose the wrong order.", "r²SCAN's large moments on Mn made several metals' volumes over 5% too large in our tests."], "caution": "The crystal's structure or ground state is in some doubt; see the notes after the results.", "values": {"filled_shells": {"Mn 3d": {"electrons_per_atom": 5.6, "centre_eV": -3.36, "lower_mark_eV": -5.2, "upper_mark_eV": -1.2}, "As 4s": {"electrons_per_atom": 1.7, "centre_eV": -12.67, "lower_mark_eV": -13.4, "upper_mark_eV": -8.7}, "As 4p": {"electrons_per_atom": 4.3, "centre_eV": -4.77, "lower_mark_eV": -6.9, "upper_mark_eV": -1.8}}, "states_at_the_fermi_level_per_eV_per_atom": 0.31, "mean_states_per_eV_per_atom_in_ranges_from_the_fermi_level": {"−1.5 to 0 eV": 0.43, "−0.3 to 0 eV": 0.31, "0 to 0.3 eV": 0.64, "0 to 1.5 eV": 0.9}, "shares_at_the_fermi_level_percent": {"Mn 3d": 79, "As 4p": 5, "As 4s": 1, "the rest": 16}, "states_at_the_fermi_level_per_eV_per_atom_of_its_element": {"Mn 3d": 0.36, "As 4s": 0.005, "As 4p": 0.049}}, "structure": {"cell": {"a": 6.616, "b": 3.802, "c": 7.313}, "sites": [["Mn", "4c", 0.0362, 0.25, 0.1807], ["Mn", "4c", 0.1299, 0.25, 0.5593], ["As", "4c", 0.2409, 0.25, 0.8768]], "relaxed_in": "r²SCAN", "starting_structure": "a calculated one from the Open Quantum Materials Database"}, "ground_state": {"method": "r²SCAN", "program": "our DFT code", "energy_above_hull_meV_per_atom": 30, "magnetic_order": "ferrimagnetic", "kind_of_order_is_decided_in_this_method": false}, "notes_on_the_results": {"notes": ["Within 1.5 eV of the Fermi level the density of states, per eV and atom and averaged over about 0.1 eV, is highest (1.27) at +0.90 eV. Within 1.5 eV of the Fermi level it is lowest (0.28) at −0.05 eV.", "The remaining notes are on the crystal's structure and ground state.", "The crystal lies 30 meV per atom above another structure of this formula, a measured one (COD 9008324) in space group P4/nmm.", "The magnetic order is undecided, since the lowest states are too close to rank with confidence."]}, "run_times": {"this_property": ["Our DFT code, r²SCAN single point with density of states (12 atoms, 270 k-points, 1,530-point k-mesh for the density of states, spin-polarised): 90 s on 16 vCPUs (Intel Xeon)."]}}